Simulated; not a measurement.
{"formula": "ZnSe", "space_group": "P6_3mc", "property": "point defect", "of": {"defect": "Se on Zn's site"}, "method": {"name": "HSE06 supercell at one k-point, with the atoms held where r²SCAN left them after a search in PBEsol, and corrected for its size", "program": "VASP 6.6.1, with our DFT code for the band gap and the permittivities, and pydefect 0.10.1 for the correction", "known_error": "This sort of defect wasn't checked systematically, but donors' levels deeper than 0.1 eV were 0.3 eV from measured ones on average, and anion vacancies' 0.5 eV."}, "notes": ["Charges from +4 to −2 were calculated, in a supercell of 48 atoms whose images lie 10.4 Å apart. There, at one mean-value k-point, away from Γ, VASP relaxed 25 defect structures with PBEsol, and then, with r²SCAN, the best at each charge that the defect held. A relaxation stops, often at its first step in the second functional, once it is predicted to gain under 4 meV more in the first or 8 meV in the second, and that gain is counted. One that runs out of steps may have up to 50 meV left. The size correction (after Kumagai and Oba) uses a static permittivity of 9.1 to 9.6 by axis.", "Only the nearest neighbours are listed, so longer bonds may be left out.", "The remaining notes are on the crystal's structure and ground state.", "The gap in r²SCAN is typically 20 to 30% too narrow, by our tests."], "caution": "Some of these results are doubtful; see the notes after them.", "structure": {"cell": {"a": 4, "c": 6.57}, "sites": [["Zn", "2b", "1/3", "2/3", 0], ["Se", "2b", "1/3", "2/3", 0.374]], "relaxed_in": "r²SCAN", "starting_structure": "a measured one from the Crystallography Open Database"}, "values": {"host_band_gap_eV": 2.46, "stable_charges": [2, 1, 0, -1, -2], "transition_levels": [{"charges": "+2/+1", "above_valence_band_eV": 0.17, "below_conduction_band_eV": 2.29}, {"charges": "+1/0", "above_valence_band_eV": 0.53, "below_conduction_band_eV": 1.93}, {"charges": "0/-1", "above_valence_band_eV": 1.89, "below_conduction_band_eV": 0.56}, {"charges": "-1/-2", "above_valence_band_eV": 1.9, "below_conduction_band_eV": 0.56}]}, "ground_state": {"method": "r²SCAN", "program": "our DFT code", "energy_above_hull_meV_per_atom": 0, "magnetic_order": "none"}, "notes_on_the_results": {"notes": ["VASP then ran HSE06 on five of the defect's structures and on the perfect cell, with the atoms held. Those are the states that were stable in r²SCAN or might become so, and the hybrid hasn't tested any other charge. The valence-band top is the perfect cell's highest level, moved by r²SCAN's step from its k-point to the true top, and the gap of 2.5 eV is HSE06's by our DFT code.", "As the Fermi level rises through the gap, the defect's charge goes from +2 to +1, then 0, then −1, then −2. (+2/+1) lies 0.17 eV above the valence-band top and 2.29 eV below the conduction-band bottom. (+1/0) lies 0.53 eV above the valence-band top and 1.93 eV below the conduction-band bottom. (0/−1) lies 1.89 eV above the valence-band top and 0.56 eV below the conduction-band bottom. (−1/−2) lies 1.90 eV above the valence-band top and 0.56 eV below the conduction-band bottom.", "Counting from the valence-band top, the study from r²SCAN's energies, in the same gap, has (+2/+1) at 0.16 eV; (+1/0) at 0.57 eV; (0/−1) at 1.82 eV; (−1/−2) at 1.86 eV.", "At a charge of +2, it has 4 Se at 2.55 to 2.64 Å, where Zn had 4 Se at 2.45 Å. At a charge of +1, with one unpaired electron and 84% of the atoms' spin on two Se, it has 4 Se at 2.55 to 3.03 Å, where Zn had 4 Se at 2.45 Å, and lies 0.5 Å off the site. At a charge of 0, it has 3 Se at 2.55 Å, where Zn had 4 Se at 2.45 Å (of which 1 Se is now 3.32 Å away), and lies 0.9 Å off the site. At a charge of −1, with one unpaired electron and 60% of the atoms' spin on one Se, it has 3 Se at 2.51 to 3.02 Å, where Zn had 4 Se at 2.45 Å (of which 1 Se is now 3.38 Å away), and lies 1.1 Å off the site. At a charge of −2, it has 1 Zn at 2.40 Å and 2 Se at 2.44 to 2.71 Å, where Zn had 4 Se at 2.45 Å (of which 2 Se are now 3.41 Å away), and lies 1.4 Å off the site, and one Se atom has moved 0.8 Å away from the defect's site.", "That near the valence-band top, and at so high a charge, (+2/+1) may not lie in the gap at all, given the error of the correction for the cell's size.", "The charge −1 is stable by only 0.01 eV, which is within this method's error, so it may not be stable at all. HSE06 often makes so wide a gap too narrow, by a few tenths of an eV or, in the widest, by over 2 eV, so levels may lie further from one edge or both than is given, and one just inside the true gap may be missed.", "Another form of this crystal is 4 meV per atom lower, so this one may be unstable to a distortion that this supercell can't hold."]}, "run_times": {"this_property": ["Our DFT code, r²SCAN single point (4 atoms, 144 k-points): 6 s on 4 vCPUs (AMD EPYC).", "Our DFT code, HSE06 single point (4 atoms, 144 k-points): 9 s on 16 vCPUs (AMD EPYC).", "Our DFT code, r²SCAN single point with band energies (4 atoms, 245 k-points, bands at 4 k-points): 7 s on 4 vCPUs (AMD EPYC).", "Our DFT code, r²SCAN DFPT Γ-point phonons, permittivity and Born charges with their ground state (4 atoms, 196 k-points, further k-points of its own for the field's response): 37 s on 4 vCPUs (AMD EPYC).", "pydefect, finite-size charge corrections, 27 runs: 2 to 3 s each on 4 vCPUs, summing to 57 s.", "Its runs, timed or not, include those on the perfect crystal, and the semilocal search for the defect's structures."]}}